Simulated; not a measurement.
{"material": "amorphous Si₄O₅N₂", "defect": "N in place of O", "method": "These results are calculated by density functional theory, in the hybrid HSE06 unless a key names another functional. The film is modelled by 6 periodic cells, with no surface, which were chosen from 32 for a low energy, a wide gap and few dangling bonds. First learned NEP potentials quenched them from the melt at about 4 K/ps and a chosen density, with springs against gas molecules, and the learned PET-MAD-S 1.6 annealed those. r²SCAN then aged each by keeping whichever of over 100 local disturbances lowered it, and r²SCAN+rVV10 relaxed it to zero stress. Plain r²SCAN then relaxed its atoms once more. Each site is a random O atom of a cell. The film only relaxes about the defect, and isn't melted or annealed with it, so an impurity that was there during growth may be bonded otherwise. Our plane-wave PAW DFT code relaxed each charge at fixed volume and spin, first in r²SCAN (500 eV) from distorted starts and from the neighbouring charges' structures, and then in HSE06 (450 eV) from the best of those, at the k-point (¼, ¼, ¼), with Γ too for the band edges. Spin–orbit coupling and zero-point motion are left out. Charged cells have Kumagai and Oba's correction, and vertical levels that of Gake et al., both in our own code, with the film's dielectric constants from perturbation theory in r²SCAN, at Γ in one to three of its cells.", "known_error": "In our tests, mostly on vacancies, H and main-group guests in oxides and nitrides, a site's thermodynamic level in HSE06 moved by 0.05 eV in VASP at the same structures (root mean square), by 0.2 in a cell four times as large, and by 0.2 with 60% more starts, which moved a mean of six sites by 0.1. Most hardly moved, and a few by 1 eV or more. Those starts moved HSE06's vertical levels by 0.4 eV, and formation energies in both HSE06 and r²SCAN by 0.2, apart from two sites in Si₃N₄. Where we compared them, HSE06's gaps of such cells lay from about 1.5 eV under measured ones (SiO₂ and AlN) to about 1 over (Nb₂O₅), so whether a level near an edge is in a real film's gap isn't settled.", "check_against_measurements": "We found no measured level of an identified defect in an amorphous nitride. In HSE06, eleven vertical levels in amorphous oxides were 0.9 eV from measured absorption, photoemission and detrapping energies (root mean square), which misses our bar of 0.6, though an absorption also has the attraction that these leave out. The error in a change was 1.2 eV, against 2.1 for predicting none. HSE06's thermodynamic levels in two silicate glasses failed against redox potentials in melts: under 80% of pairs were in order, and changes were worse than predicting none. A melt compensates each charge and these cells don't, and the errors follow the defect's charge, by about 1 eV for each unit.", "warnings": ["Some of these results are doubtful; see the notes after them."], "definitions": "A level is the Fermi level at which two relaxed charges are equal in energy, whatever barrier lies between them. A vertical level keeps the atoms of its first charge, and has no attraction between electron and hole. Each method's edges are its own highest filled and lowest empty levels of the same cell with nothing added. They can be tail states, and they and the film's own traps can lie on the miscoordinated atoms that a fast quench leaves. U is the level at which a charge gains an electron less that at which it loses one. It is given only at sites where every carrier is on or beside the defect, so its mean needn't be the difference of the mean levels. A carrier counts as spread if under about half of it lies in a sphere of 15 atoms' volume. So small a cell can't hold a shallow, hydrogen-like state. A state with no unpaired electron is spin-restricted. Each method has its own state of each charge, which is the lowest that it found, except that one with a spread carrier has to be 0.7 eV lower to count, and one with a carrier trapped elsewhere 0.5 eV. Charges that weren't tried can be lower, as the film itself can trap further carriers. A bond is any contact within 0.45 Å of the covalent radii's sum that no third atom bridges at over 80°. Formation energies have the Fermi level at the method's own valence edge, and exchange atoms with N₂ molecules and O₂ molecules. They leave out what the glass itself gained, where undoing the defect shows a gain. An atom's spin or share is that in its Voronoi cell.", "charges_tried": ["+1", "0", "−1"], "site": "1 of 6", "place_angstrom": [8.67, 1.97, 4.79], "bonds_of_the_O_that_was_there_in_r2scan": "Si at 1.63, Si at 1.64 Å", "the_host_cells_atoms_by_number_of_bonds_in_r2scan": {"N": {"3": 20}, "O": {"2": 50}, "Si": {"4": 40}}, "structure_before_relaxing_made_from_the_r2scan_host": {"lattice_angstrom": [[11.574, -0.04, 0.203], [-0.044, 11.236, -0.075], [0.204, -0.074, 11.599]], "positions_angstrom": {"N1": [2.67, 6.9, 1.96], "N2": [1.54, 3.91, 9.04], "N3": [3.67, 4.65, 10.01], "N4": [10.98, 0.37, 2.3], "N5": [0.62, 5.3, 3.11], "N6": [0.27, 7.25, 7.81], "N7": [1.15, 5.14, 0.28], "N8": [6.5, 8.74, 4.16], "N9": [10.29, 5.96, 1.54], "N10": [2.75, 3.07, 4.61], "N11": [1.92, 1.65, 2.44], "N12": [7.87, 10.14, 11.27], "N13": [1.7, 2.28, 6.72], "N14": [1.36, 7.11, 5.52], "N15": [8.42, 1.54, 7.54], "N16": [3.26, 4.47, 2.18], "N17": [1.49, 9.8, 2.0], "N18": [11.43, 2.34, 4.51], "N19": [8.1, 7.32, 2.9], "N20": [2.43, 0.16, 0.03], "O21": [5.03, 6.6, 9.18], "O22": [5.14, 10.23, 11.0], "O23": [9.09, 9.21, 4.62], "O24": [10.49, 8.68, 2.41], "O25": [7.11, 7.86, 7.9], "O26": [2.79, 9.64, 9.6], "O27": [0.71, 4.52, 5.67], "O28": [4.56, 1.7, 6.12], "O29": [4.95, 10.43, 5.58], "O30": [8.1, 6.98, 5.73], "O31": [11.71, 1.29, 11.48], "O32": [6.52, 8.1, 10.41], "O33": [8.93, 1.25, 0.52], "O34": [4.67, 2.24, 2.72], "O35": [6.33, 2.94, 8.44], "O36": [5.36, 6.6, 2.75], "O37": [9.65, 4.29, 3.81], "O38": [0.66, 7.75, 0.39], "O39": [6.57, 4.82, 10.17], "O40": [9.39, 6.57, 8.12], "O41": [7.19, 5.27, 7.56], "O42": [3.96, 11.08, 2.03], "O43": [6.07, 8.76, 1.37], "O44": [10.72, 8.95, 6.55], "O45": [6.19, 0.11, 3.42], "O46": [8.95, 7.99, 0.44], "O47": [11.11, 3.14, 2.02], "O48": [4.96, 9.07, 8.33], "O49": [9.83, 3.55, 6.44], "O50": [6.29, 0.99, 0.99], "O51": [2.81, 6.11, 7.8], "O52": [3.79, 3.86, 7.25], "O53": [8.78, 3.76, 8.95], "O54": [-0.03, 10.13, 4.14], "O55": [10.63, 6.48, 5.3], "O56": [3.46, 11.07, 7.55], "O57": [9.87, 8.58, 9.67], "O58": [10.29, 10.28, -0.01], "O59": [2.61, 8.63, 7.2], "O60": [1.62, 1.22, 9.22], "O61": [2.36, 2.65, 11.34], "O62": [7.38, 11.01, 5.55], "O63": [10.97, 2.32, 8.45], "O64": [6.02, 0.39, 7.92], "O65": [7.38, 1.24, 10.1], "O66": [10.99, 6.29, 10.4], "O67": [3.18, 8.76, 0.27], "O68": [9.99, 0.11, 6.04], "O69": [4.81, 6.0, 0.34], "Si70": [4.82, 0.29, 6.83], "Si71": [9.46, 7.47, 1.89], "Si72": [10.55, 7.19, 9.12], "Si73": [10.32, 9.93, 5.36], "Si74": [7.99, 6.66, 7.31], "Si75": [7.72, 0.6, 11.55], "Si76": [11.48, 6.28, 0.26], "Si77": [3.31, 2.71, 6.21], "Si78": [10.71, 4.64, 2.61], "Si79": [1.83, 5.39, 1.9], "Si80": [1.97, 8.3, 1.23], "Si81": [9.33, 9.21, 11.08], "Si82": [0.55, 5.83, 4.74], "Si83": [7.03, 1.47, 8.54], "Si84": [4.16, 6.0, 1.83], "Si85": [5.09, 5.49, 10.39], "Si86": [9.56, 2.81, 7.87], "Si87": [7.22, 4.23, 8.8], "Si88": [0.19, 1.89, 2.67], "Si89": [10.39, 0.54, 0.69], "Si90": [3.44, 9.58, 8.15], "Si91": [3.52, 10.02, 10.98], "Si92": [2.18, 4.1, 10.68], "Si93": [6.43, 7.84, 2.67], "Si94": [6.4, 9.29, 11.47], "Si95": [2.42, 0.09, 1.76], "Si96": [11.45, 9.98, 2.73], "Si97": [1.88, 7.21, 7.16], "Si98": [5.89, 7.92, 8.93], "Si99": [1.03, 2.44, 8.3], "Si100": [5.31, 0.81, 2.28], "Si101": [11.34, 7.48, 6.39], "Si102": [2.99, 4.64, 8.42], "Si103": [8.55, 0.85, 5.99], "Si104": [1.13, 3.0, 5.26], "Si105": [1.7, 1.26, 10.84], "Si106": [8.04, 8.01, 4.49], "Si107": [6.23, 10.35, 4.61], "Si108": [3.19, 2.88, 2.95], "Si109": [9.87, 3.07, 4.88], "N110": [8.67, 1.97, 4.79]}}, "gap_in_hse06_ev": 5.95, "gap_in_r2scan_ev": 4.99, "levels": [{"charges": "+1/0", "above_valence_edge_in_hse06_ev": -0.12, "below_conduction_edge_in_hse06_ev": 6.07, "above_valence_edge_in_r2scan_ev": -0.33, "notes_on_hse06": ["Here it lies below the valence edge, so charge +1 is at best metastable."]}, {"charges": "0/−1", "above_valence_edge_in_hse06_ev": 2.26, "below_conduction_edge_in_hse06_ev": 3.69, "above_valence_edge_in_r2scan_ev": 1.6}], "vertical_levels": [{"from_charge": "+1", "to_charge": "0", "above_valence_edge_in_hse06_ev": 5.23, "below_conduction_edge_in_hse06_ev": 0.71}, {"from_charge": "0", "to_charge": "−1", "above_valence_edge_in_hse06_ev": 3.54, "below_conduction_edge_in_hse06_ev": 2.4}, {"from_charge": "−1", "to_charge": "0", "above_valence_edge_in_hse06_ev": 1.06, "below_conduction_edge_in_hse06_ev": 4.89}], "u_by_charge_in_hse06_ev": {"0": 2.39}, "states_in_hse06": [{"charge": "+1", "unpaired_electrons": 0, "carriers": "on or beside the defect", "formation_energy_in_hse06_ev": 5.43, "formation_energy_in_r2scan_ev": 5.55, "correction_included_in_hse06_ev": 0.32, "bonds_of_the_added_N": "O at 1.59, Si at 1.74, Si at 1.77 Å", "new_bonds_between_anions": ["O49–N110 at 1.59 Å"], "other_minima": [{"uncorrected_energy_over_this_in_hse06_ev": -0.13, "unpaired_electrons": 2, "carriers": "some trapped elsewhere in the film"}, {"uncorrected_energy_over_this_in_hse06_ev": 0.04, "unpaired_electrons": 2}], "unpaired_electrons_tried_in_either_method": [0, 2], "starts": {"HSE06": 3, "r²SCAN": 13}, "largest_force_ev_per_angstrom": 0.033, "relaxed_positions_of_atoms_that_moved_over_0.15_angstrom": {"N14": [1.37, 6.82, 5.61], "N15": [8.46, 1.3, 7.85], "N18": [11.44, 2.17, 4.44], "O27": [0.13, 4.28, 5.47], "O44": [10.96, 8.97, 6.49], "O49": [9.47, 3.26, 6.47], "O51": [2.84, 6.13, 7.97], "O65": [7.18, 1.27, 10.22], "Si86": [9.49, 2.63, 8.11], "Si103": [8.6, 0.81, 6.22], "Si109": [10.12, 3.21, 4.87], "N110": [8.69, 2.37, 5.41]}}, {"charge": "0", "unpaired_electrons": 1, "carriers": "on or beside the defect", "lowest_of_the_charges_tried_at_fermi_levels": "below 2.26 eV", "formation_energy_in_hse06_ev": 5.31, "formation_energy_in_r2scan_ev": 5.22, "bonds_of_the_added_N": "Si at 1.72, Si at 1.73 Å", "atoms_with_most_spin": [{"atom": "N110", "spin": 0.87}], "unpaired_electrons_tried_in_either_method": [1], "starts": {"HSE06": 2, "r²SCAN": 10}, "largest_force_ev_per_angstrom": 0.008}, {"charge": "−1", "unpaired_electrons": 0, "lowest_of_the_charges_tried_at_fermi_levels": "above 2.26 eV", "formation_energy_in_hse06_ev": 7.57, "formation_energy_in_r2scan_ev": 6.82, "correction_included_in_hse06_ev": 0.37, "bonds_of_the_added_N": "Si at 1.62, Si at 1.64 Å", "unpaired_electrons_tried_in_either_method": [0], "starts": {"HSE06": 1, "r²SCAN": 6}, "largest_force_ev_per_angstrom": 0.012, "relaxed_positions_of_atoms_that_moved_over_0.15_angstrom": {"N110": [8.54, 1.97, 4.66]}}], "notes_on_the_results": {"warnings": ["HSE06 often shares a hole between two O in silica, as at five of our six sites of Al there, where spin resonance finds it on one."]}}